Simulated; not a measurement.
{"formula": "PdSO3", "space_group": "P2_1/m", "property": "effective masses", "method": {"name": "r²SCAN+rVV10 without spin–orbit coupling or phonons, as the bare bands' conductivity masses, averaged over each edge's carriers at 300 K", "program": "The DFT code and BoltzTraP2 26.3.1"}, "notes": ["The layers lie in the ab plane.", "A carrier's mass is the harmonic mean over directions.", "The distance to the next band is the least at one k-point, among the states within 0.1 eV of the edge.", "Coordinates of k are in the reciprocal axes of the conventional cell.", "The remaining notes are on the crystal's structure and ground state.", "In our tests on compounds of Rh, Ir, Pd, Pt or Au with oxygen or a halogen, the gap in r²SCAN+rVV10 was typically 30 to 50% narrower than HSE06's, which may itself be too wide."], "caution": "Some of these results are doubtful; see the notes after them.", "structure": {"cell": {"a": 4.043, "b": 6.755, "c": 5.089, "beta": 96.42}, "sites": [["Pd", "2a", 0, 0, 0], ["S", "2e", 0.4714, 0.25, 0.6642], ["O", "2e", 0.7253, 0.25, 0.9421], ["O", "4f", 0.27, 0.066, 0.7004]], "relaxed_in": "r²SCAN+rVV10", "starting_structure": "a calculated one from the Alexandria database"}, "values": {"electron_mass_mₑ": 3.0, "electron_masses_by_direction_mₑ": {"along a": 1.6, "normal to the ab plane": 5.1, "along b": 5.3}, "electron_mass_within_layers_mₑ": 2.5, "electron_density_of_states_mass_mₑ": 5.4, "effective_density_of_conduction_states_at_300_K_per_cm3": 3.1e+20, "conduction_bottom_at": "Γ", "distance_to_the_next_conduction_band_eV": 0.0, "hole_mass_mₑ": 3.5, "hole_masses_by_direction_mₑ": {"at 16° from [10−1]": 2.7, "along b": 3.7, "at 20° from the normal to the bc plane": 4.8}, "hole_mass_within_layers_mₑ": 3.9, "hole_density_of_states_mass_mₑ": 3.7, "effective_density_of_valence_states_at_300_K_per_cm3": 1.8e+20, "valence_top_at": "zone-boundary point k = (0.5, 0, 0)", "distance_to_the_next_valence_band_eV": 0.33}, "ground_state": {"method": "r²SCAN+rVV10", "program": "dft", "energy_above_hull_meV_per_atom": 132, "magnetic_order": "none"}, "notes_on_the_results": {"notes": ["The gap of these bands, 1.72 eV, is well under HSE06's with spin–orbit coupling, 3.24, so their edges may be other states than the real ones, or have other shapes.", "The remaining notes are on the crystal's structure and ground state.", "Another structure of this formula, one from Alexandria in space group P2_1/m too but with its atoms arranged differently, lies 79 meV per atom below the crystal."], "on_the_method": {"known_error": "We have no test on bands as narrow as its holes', whose masses depend strongly on the functional, and whose real carriers often hop as small polarons."}}, "run_times": {"this_property": ["r²SCAN+rVV10 single point with band energies, 5 runs (10 atoms, 72 k-points): from 7 s (bands at 289 k-points) to 9 s (bands at 320 k-points) on 16 vCPUs (AMD EPYC), summing to 41 s.", "BoltzTraP2, band interpolation and Boltzmann transport (10 atoms, 4 bands, 624 irreducible k-points): 10 s on 4 vCPUs (Intel Xeon).", "Together these used 12 vCPU-minutes."]}}